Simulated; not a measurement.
{"material": "CoAl(110) on TaC(110) (rock salt structure)", "family": "metal films on conducting carbides and nitrides", "design": {"metal": "CoAl(110)", "substrate": "TaC(110)"}, "interface": "CoAl(110) on TaC(110) (rock salt structure)", "metal_structure": "caesium chloride", "model": "A clean film on a clean face, at 0 K. It is strained to a common cell with at least six of its atoms to a layer, and never to a smaller one or a multiple of that, even where the two lattices match, so it usually meets the face at many different sites. The work of adhesion is the work to part them, or twice the metal's surface energy if that is less. The contact angle follows from it by the Young–Dupré equation.", "method": "r²SCAN+rVV10 with PAW at 450 eV, in the DFT code. The learned potential PET-MAD searched for the face's reconstruction and the film's placing, and DFT relaxed the lowest that it found, with the ceramic's lower half held and the film's outer layers rigid. There is no dipole correction. Each material's crystal and surface energy, and an insulator's band edges, were calculated once beforehand, and aren't among this design's timed runs.", "check_against_measurements": {"summary": "The work of adhesion was compared with published wetting, mostly read at second hand (Samsonov 1980, Xiao 1996, Nicholas 1998, Frage 2002, and others). Nearly all is of liquid drops, whose works were divided by 0.78, the median ratio of the liquids' measured tensions to the calculated surface energies. Only six pairs on these crystals were scored, too few for a verdict. Changes between Ag, Cu, Co and Ni on TiN were 0.89 J/m² off, against 1.68 for predicting none. The one change of substrate was 2.7 J/m² off, against a single doubtful angle for Co on ZrN, so the least change is supported only for a change of metal. On TiN and TiC, Ag, Cu, Co and Sn came out 0.5 to 1.2 J/m² too high. Pairs that reacted in the laboratory or were disputed were left out, though some are allowed here, such as Co on TiC. The angle was not scored, and the height is unchecked. Those six are all on the rock salt structure. Two that were found later, Cu on Mo₂C and Ag on Ti₂SnC, were missed by 0.1 and 0.2 J/m². The second was calculated to wet fully, so its value is just twice silver's surface energy. The other structures are unchecked, as are films of Sb, Bi and compounds.", "properties": {"work of adhesion": {"bar": "missed, with an error in a change of 1.30 J/m² where at most 0.45 was allowed, on 4 independent changes where 8 were needed", "least_change_taken_as_resolved": "1.5 J/m²"}}}, "known_limit": "The work to part is the strained film's, while the metal's surface energy is the unstrained one. The contact angle, the cap on the work of adhesion and any interface energy therefore mix the two, and may be biased where the strain changes the film's area by over 5%, as it does in this cell. The size of that bias wasn't calculated.", "warnings": ["The film is perfectly ordered, and none of its elements is let gather at a face. Its contact angle is only formal."], "work_of_adhesion_J_per_m2": 4.01, "work_to_part_J_per_m2": 4.01, "work_to_part_before_sides_relax_J_per_m2": 4.97, "work_to_part_by_PET_MAD_J_per_m2": 3.73, "given_back_as_sides_relax_J_per_m2": {"film": 0.74, "ceramic": 0.21}, "contact_angle_degrees": 60, "metal_surface_energy_J_per_m2": 2.67, "ceramic_surface_energy_mean_of_both_faces_J_per_m2": 3.75, "first_layer_above_highest_ceramic_atom_angstrom": 2.02, "first_layer_to_nearest_ceramic_atom": {"Al–C": {"least_angstrom": 2.05, "mean_angstrom": 2.76, "film_atoms": 4, "film_atoms_near_the_least": 2, "near_means_within_angstrom": 0.35}, "Al–Ta": {"least_angstrom": 2.58, "mean_angstrom": 2.85, "film_atoms": 4, "film_atoms_near_the_least": 2, "near_means_within_angstrom": 0.35}, "Co–C": {"least_angstrom": 2.0, "mean_angstrom": 2.63, "film_atoms": 4, "film_atoms_near_the_least": 2, "near_means_within_angstrom": 0.35}, "Co–Ta": {"least_angstrom": 2.47, "mean_angstrom": 2.78, "film_atoms": 4, "film_atoms_near_the_least": 2, "near_means_within_angstrom": 0.35}}, "in_the_top_angstrom_of_a_cell_of_the_bare_face": "1 C and 1 Ta", "area_angstrom2": 42.1, "film_principal_strains": [-0.032, -0.032], "angle_as_laid_between_film_shortest_in_plane_bond_and_face_shortest_repeat_degrees": 0.0, "k_mesh": [5, 3, 1], "crystals": ["CoAl is indexed in Pm-3m, with a = 2.818 Å, as DFT relaxed it. It started from the Materials Project's entry mp-284, which PET-MAD relaxed first."], "structure_relaxed_by_PET_MAD": {"cell_angstrom": [[3.15, 4.454, 0.0], [-6.299, 4.454, 0.0], [0.0, 0.0, 27.084]], "elements": ["C", "C", "C", "Ta", "Ta", "Ta", "C", "C", "C", "Ta", "Ta", "Ta", "C", "C", "C", "Ta", "Ta", "Ta", "C", "C", "C", "Ta", "Ta", "Ta", "C", "C", "C", "Ta", "Ta", "Ta", "C", "C", "C", "Ta", "Ta", "Ta", "Al", "Al", "Al", "Al", "Co", "Co", "Co", "Co", "Al", "Al", "Al", "Al", "Co", "Co", "Co", "Co", "Al", "Al", "Al", "Al", "Co", "Co", "Co", "Co", "Al", "Al", "Al", "Al", "Co", "Co", "Co", "Co"], "positions_angstrom": [[-3.149, 6.683, 5.5], [0.0, 2.229, 5.5], [-3.149, 2.229, 5.5], [-3.149, 4.456, 5.688], [0.0, 0.002, 5.688], [0.0, 4.456, 5.688], [-1.574, 4.456, 7.068], [-4.724, 4.456, 7.068], [1.575, 4.456, 7.068], [-1.574, 6.683, 6.974], [1.575, 2.229, 6.974], [-1.574, 2.229, 6.974], [-3.15, 6.681, 8.652], [0.0, 2.227, 8.652], [-3.15, 2.227, 8.652], [-3.15, 4.454, 8.652], [0.0, 0.0, 8.652], [0.0, 4.454, 8.652], [-1.599, 4.457, 10.232], [-4.702, 4.455, 10.231], [1.573, 4.457, 10.223], [-1.575, 6.682, 10.247], [1.585, 2.23, 10.208], [-1.583, 2.229, 10.208], [-3.17, 6.683, 11.828], [-0.002, 2.229, 11.809], [-3.131, 2.229, 11.827], [-3.153, 4.456, 11.889], [0.038, 0.001, 11.806], [-0.044, 4.458, 11.809], [-1.553, 4.472, 13.46], [-4.749, 4.442, 13.452], [1.575, 4.456, 13.246], [-1.576, 6.681, 13.267], [1.571, 2.274, 13.285], [-1.576, 2.192, 13.288], [-3.161, 11.139, 15.609], [-6.308, 13.364, 14.858], [-4.742, 8.913, 15.301], [-7.887, 11.14, 15.84], [-5.578, 11.142, 15.616], [-2.268, 8.927, 15.319], [-4.056, 13.349, 15.339], [-0.745, 11.134, 15.614], [-4.738, 12.271, 17.527], [-1.588, 10.006, 17.526], [-6.317, 9.998, 17.57], [-3.159, 7.825, 17.569], [-3.96, 10.015, 17.553], [-7.074, 12.274, 17.65], [-2.366, 12.262, 17.553], [-5.55, 14.458, 17.65], [-3.163, 11.138, 19.592], [-6.312, 13.365, 19.592], [-4.738, 8.911, 19.592], [-7.887, 11.138, 19.592], [-5.525, 11.138, 19.592], [-2.375, 8.911, 19.592], [-3.95, 13.365, 19.592], [-0.8, 11.138, 19.592], [-4.738, 12.252, 21.584], [-1.588, 10.024, 21.584], [-6.312, 10.024, 21.584], [-3.163, 7.797, 21.584], [-3.95, 10.024, 21.584], [-7.1, 12.251, 21.584], [-2.375, 12.251, 21.584], [-5.525, 14.479, 21.584]]}, "structure_relaxed_by_DFT": {"cell_angstrom": [[3.15, 4.454, 0.0], [-6.299, 4.454, 0.0], [0.0, 0.0, 27.084]], "elements": ["C", "C", "C", "Ta", "Ta", "Ta", "C", "C", "C", "Ta", "Ta", "Ta", "C", "C", "C", "Ta", "Ta", "Ta", "C", "C", "C", "Ta", "Ta", "Ta", "C", "C", "C", "Ta", "Ta", "Ta", "C", "C", "C", "Ta", "Ta", "Ta", "Al", "Al", "Al", "Al", "Co", "Co", "Co", "Co", "Al", "Al", "Al", "Al", "Co", "Co", "Co", "Co", "Al", "Al", "Al", "Al", "Co", "Co", "Co", "Co", "Al", "Al", "Al", "Al", "Co", "Co", "Co", "Co"], "positions_angstrom": [[-3.149, 6.683, 5.5], [0.0, 2.229, 5.5], [-3.149, 2.229, 5.5], [-3.149, 4.456, 5.688], [0.0, 0.002, 5.688], [0.0, 4.456, 5.688], [-1.574, 4.456, 7.068], [-4.724, 4.456, 7.068], [1.575, 4.456, 7.068], [-1.574, 6.683, 6.974], [1.575, 2.229, 6.974], [-1.574, 2.229, 6.974], [-3.15, 6.681, 8.652], [0.0, 2.227, 8.652], [-3.15, 2.227, 8.652], [-3.15, 4.454, 8.652], [0.0, 0.0, 8.652], [0.0, 4.454, 8.652], [-1.585, 4.458, 10.226], [-4.716, 4.453, 10.225], [1.574, 4.456, 10.223], [-1.576, 6.683, 10.273], [1.578, 2.232, 10.247], [-1.579, 2.227, 10.247], [-3.169, 6.679, 11.818], [-0.001, 2.227, 11.806], [-3.132, 2.229, 11.817], [-3.151, 4.453, 11.888], [0.018, 0.008, 11.822], [-0.021, 4.446, 11.823], [-1.578, 4.468, 13.423], [-4.726, 4.441, 13.424], [1.573, 4.454, 13.248], [-1.576, 6.681, 13.286], [1.578, 2.262, 13.303], [-1.581, 2.192, 13.301], [-3.155, 11.136, 15.627], [-6.304, 13.362, 14.919], [-4.729, 8.909, 15.3], [-7.88, 11.136, 15.864], [-5.578, 11.133, 15.627], [-2.261, 8.908, 15.302], [-4.048, 13.364, 15.304], [-0.732, 11.138, 15.628], [-4.729, 12.268, 17.536], [-1.583, 10.005, 17.536], [-6.314, 10.0, 17.591], [-3.148, 7.82, 17.591], [-3.956, 10.011, 17.565], [-7.067, 12.276, 17.664], [-2.356, 12.262, 17.565], [-5.544, 14.452, 17.664], [-3.156, 11.137, 19.617], [-6.306, 13.364, 19.617], [-4.731, 8.91, 19.617], [-7.881, 11.137, 19.617], [-5.519, 11.137, 19.617], [-2.369, 8.91, 19.617], [-3.944, 13.364, 19.617], [-0.794, 11.137, 19.617], [-4.731, 12.251, 21.609], [-1.582, 10.024, 21.609], [-6.306, 10.024, 21.609], [-3.157, 7.796, 21.609], [-3.944, 10.024, 21.609], [-7.094, 12.251, 21.609], [-2.369, 12.251, 21.609], [-5.519, 14.478, 21.609]]}, "run_times": ["search of a film's placings with PET-MAD (68 atoms): 62 s on 16 vCPUs (AMD EPYC).", "r²SCAN+rVV10 relaxation of a slab, 5 runs (32 to 68 atoms): 31 to 170 s each on 16 vCPUs (AMD EPYC, Intel Xeon)."]}